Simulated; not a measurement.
{"subject": "Diffusion of one Sb adatom at a close-packed step of Nb(110)", "series": ["Adatoms at a close-packed step of Nb(110), in which the adatom changes", "Sb adatoms at a close-packed step of metals' bcc (110) faces, in which the substrate's metal changes"], "substrate": "The cell has Nb₈₀ and one adatom, in 11.33 × 12.24 Å at 90°, and is 25.0 Å high. It was cut from the bcc crystal (a = 3.271 Å in PBEsol), with close-packed rows along x, and its lowest 40 atoms are held. The slab is the vicinal (5 4 1) face, whose straight steps have no kinks and lie only four or five rows apart. The clean slab was relaxed in each semilocal method, also from one random shake, which found nothing lower by over 0.02 eV. No other reconstruction was tried, whatever the real face does.", "method": {"PBEsol": "Plane-wave PAW in the DFT code, with a cutoff of 420 eV (the middle of a smooth one), 3 × 3 k-points centred on Γ, Gaussian smearing of 0.15 eV extrapolated to zero, and a dipole correction. Sites and saddles were run without spin, unless a test of each found a lower magnetic state. Each site and saddle is converged to 0.03 eV/Å on DFT's own forces, and each saddle's DFT curvature along its path is negative or nearly zero, unless a doubt says otherwise. Forces had an SCF tolerance of 1e-6 eV an atom, which is looser than the default. Each energy had the default, and the program's search for lower electronic states. In a magnetic slab that search keeps the order of the slab's moments.", "r²SCAN+rVV10": "Converged in the same way at its own lattice constant (+0.7%), with a cutoff of 450 eV. Its points began at PBEsol's, and it had no search of its own for other sites or paths.", "RPBE": "Converged in the same way at its own lattice constant (+1.8%), with a cutoff of 420 eV. Its points began at PBEsol's, and it had no search of its own for other sites or paths.", "search": "The learned potential PET-MAD-S v1.6.0, corrected to this case's 46 PBEsol points, proposed the structures. From 26 unlike places it found 4 sites and traced 3 paths between sites, and 2 exchanges with one surface atom, of which DFT followed the lowest if it came within about 0.6 eV of the hops. Every energy here is DFT's, but which sites a saddle joins, and the stability of each point in other directions, rest on that corrected potential.", "left_out": "The energies have no zero-point or thermal part, and no spin–orbit coupling. The cell is neutral, and the surface has no defects but those named."}, "known_errors": ["Against 5 measured barriers along steps, r²SCAN+rVV10's median error is 35% (0.27 eV), and against 10 measured Ehrlich–Schwoebel barriers it is 0.15 eV (120% of their mean size), with 0.68 eV the worst. PBEsol's are 39% and 136%, and RPBE's 30% and 98%. Always guessing the median measured value would err by 18% and 0.05 eV (44%), so both miss our marks. It was noticed afterwards that one measured descent probably counts from a trap at the step's brink. Counted so, r²SCAN+rVV10's median error falls to 0.10 eV (85%), which still misses. Real steps have kinks, at which descent can be easier. On flat faces, mostly of metals, r²SCAN+rVV10's barriers have a median error of 26% against 87 measurements, which misses our mark of 20%.", "Against 26 measured adsorption energies of metal atoms, nearly all on metals, r²SCAN+rVV10's median error is 26% (0.53 eV; always guessing the measured median gives 15%), and it binds too strongly in 21. That misses our mark of 10%.", "A harder search from other starts, begun on another potential, was made for 7 random cases of this sort (1 slower one had not ended, and may do worse). It changed none of 27 barriers by over 0.03 eV, and 1 more had a value in only one of the searches. Rearranged structures are only met by chance, and it met one over 0.1 eV below the usual search's lowest in none of those cases.", "In 4 random cases at steps, one more layer with a finer k-mesh and more vacuum changed barriers by a mean of 0.02 eV (4% of their mean size) and at most 0.05 eV, and adsorption energies by a mean of 0.01 eV (1% or less of their mean size) and at most 0.01 eV. It changed one case's Ehrlich–Schwoebel barriers by more, from +0.09 to -0.06 eV by a hop, and from -0.07 to -0.16 by exchange. Wider terraces weren't tried. "], "meanings": "An adsorption energy is from the clean slab and the free atom, and is negative where the atom binds. The terrace's hop runs along the step, between the first and second rows behind the edge's own. A barrier for descending counts from the lowest site at the brink, or from the terrace's if the brink has none. An Ehrlich–Schwoebel barrier is the descent's saddle less that of the terrace's hop. In an exchange the adatom takes the place of an atom of the edge, and pushes it out to the step's foot. Exchange on the terrace and along the foot isn't covered, though on some (100) faces it is the terrace's easier move.", "doubts": ["Some of these results are doubtful; see the notes after them."], "energies_eV": {"barrier for hopping on the terrace": {"PBEsol": 0.363, "r²SCAN+rVV10": 0.335, "RPBE": 0.311}, "barrier for hopping along the step's foot": {"PBEsol": 0.581, "r²SCAN+rVV10": 0.604, "RPBE": 0.534}, "barrier for descending by a hop": {"PBEsol": 1.094, "r²SCAN+rVV10": 1.087, "RPBE": 0.973}, "Ehrlich–Schwoebel barrier, by a hop": {"PBEsol": 0.747, "r²SCAN+rVV10": 0.777, "RPBE": 0.671}, "barrier for descending by exchange": {"PBEsol": 0.701, "r²SCAN+rVV10": 0.568, "RPBE": 0.716}, "Ehrlich–Schwoebel barrier, by exchange": {"PBEsol": 0.354, "r²SCAN+rVV10": 0.258, "RPBE": 0.414}, "energy at the step's foot, from the terrace": {"PBEsol": -0.929, "r²SCAN+rVV10": -0.937, "RPBE": -0.762}, "adsorption energy at the step's foot": {"PBEsol": -5.591, "r²SCAN+rVV10": -5.495, "RPBE": -4.616}}, "agreement_between_methods": ["The barrier for hopping along the step's foot spans 0.070 eV among these 3 methods, or 12% of their mean size.", "The adsorption energy at the step's foot spans 0.975 eV among these 3 methods, or 19% of their mean size.", "Of descent by a hop and descent by exchange, descent by exchange is lower in PBEsol, r²SCAN+rVV10 and RPBE.", "They agree on the sign of each energy that more than one of them gives."], "rates_per_second": {"about": "At 25, 100, 250 and 400 °C, for crossing one copy of that saddle from the site that its barrier counts from, by transition-state theory with no tunnelling or recrossing. Every method takes PBEsol's prefactors, which treat the adatom alone, on a held slab, as a quantum harmonic oscillator. The prefactors haven't been checked against measurements, and an error of 0.1 eV in a barrier changes a rate 49-fold at 25 °C and 5.6-fold at 400 °C.", "hopping on the terrace": {"prefactor": "1.7e12, 1.7e12, 1.7e12, 1.7e12 (from vibrations of 1.7, 3.0 and 4.4 THz at the site, and 2.8 and 4.5 THz across the saddle)", "PBEsol": "1.3e6, 2.2e7, 5.6e8, 3.3e9", "r²SCAN+rVV10": "3.8e6, 5.2e7, 1.0e9, 5.4e9", "RPBE": "9.7e6, 1.1e8, 1.8e9, 8.2e9", "fastest_over_slowest": "7.6, 5, 3.2, 2.5"}, "hopping along the step's foot": {"prefactor": "2.2e12, 2.2e12, 2.2e12, 2.2e12 (from vibrations of 2.2, 3.3 and 4.0 THz at the site, and 3.1 and 4.1 THz across the saddle)", "PBEsol": "3.4e2, 3.2e4, 5.6e6, 9.9e7", "r²SCAN+rVV10": "1.4e2, 1.6e4, 3.4e6, 6.7e7", "RPBE": "2.1e3, 1.4e5, 1.6e7, 2.2e8", "fastest_over_slowest": "15, 8.8, 4.7, 3.3"}, "descending by a hop": {"prefactor": "2.0e12, 2.0e12, 2.0e12, 2.0e12 (from vibrations of 1.8, 3.0 and 4.4 THz at the site, and 2.7 and 4.5 THz across the saddle)", "PBEsol": "6.4e-7, 3.3e-3, 5.7e1, 1.3e4", "r²SCAN+rVV10": "8.4e-7, 4.1e-3, 6.7e1, 1.4e4", "RPBE": "7.1e-5, 1.4e-1, 8.4e2, 1.0e5", "fastest_over_slowest": "1.1e2, 43, 15, 8.1"}, "descending by exchange": {"prefactor": "1.7e12, 1.7e12, 1.7e12, 1.7e12 (assumed to be that for hopping on the terrace, so these rates may be tenfold off or more)", "PBEsol": "2.5e0, 5.9e2, 3.1e5, 9.8e6", "r²SCAN+rVV10": "4.4e2, 3.7e4, 5.9e6, 9.8e7", "RPBE": "1.4e0, 3.7e2, 2.2e5, 7.6e6", "fastest_over_slowest": "3.2e2, 1.0e2, 27, 13"}}, "sites_and_saddles_in_PBEsol": {"terrace site": {"nearest_neighbours_A": "1 Nb at 2.75, 1 Nb at 2.76, 1 Nb at 3.08, 1 Nb at 3.10", "distance_beyond_the_edge's_row_A": -3.85, "height_over_the_edge's_row_A": 2.24, "most_displaced_atom_of_the_slab": "Nb, by 0.10 Å", "adatom's_Bader_charge_e": -0.63, "adatom's_Hirshfeld_moment_muB": 0.0, "change_in_the_work_function_eV": 0.12, "atoms_around_the_adatom_A": "Sb 0.00 0.00 0.00; Nb 1.03 0.99 -2.35; Nb -0.99 -1.80 -1.84; Nb -1.85 0.92 -2.28; Nb 1.87 -1.68 -1.80; Nb 0.01 -0.80 -4.27"}, "saddle on the terrace": {"energy_over_the_terrace_site_eV": 0.363, "nearest_neighbours_A": "2 Nb at 2.74", "distance_beyond_the_edge's_row_A": -3.81, "height_over_the_edge's_row_A": 2.29, "most_displaced_atom_of_the_slab": "Nb, by 0.26 Å", "adatom's_Bader_charge_e": -0.6, "adatom's_Hirshfeld_moment_muB": 0.0, "change_in_the_work_function_eV": 0.1, "adatom's_rough_share_of_the_motion_along_the_path": 0.96, "atoms_around_the_adatom_A": "Sb 0.00 0.00 0.00; Nb -0.47 1.11 -2.46; Nb 0.56 -1.86 -1.93; Nb -2.24 -1.65 -1.84; Nb 2.34 0.90 -2.32; Nb -3.26 0.96 -2.40"}, "site at the brink": {"energy_over_the_terrace_site_eV": 0.017, "nearest_neighbours_A": "1 Nb at 2.74, 1 Nb at 2.76, 1 Nb at 3.04, 1 Nb at 3.06", "distance_beyond_the_edge's_row_A": -1.12, "height_over_the_edge's_row_A": 2.19, "most_displaced_atom_of_the_slab": "Nb, by 0.24 Å", "adatom's_Bader_charge_e": -0.63, "adatom's_Hirshfeld_moment_muB": 0.0, "change_in_the_work_function_eV": 0.19, "atoms_around_the_adatom_A": "Sb 0.00 0.00 0.00; Nb -0.90 -1.74 -1.92; Nb 1.09 1.05 -2.31; Nb -1.80 0.96 -2.25; Nb 2.00 -1.41 -1.85; Nb 0.10 -0.77 -4.24"}, "saddle of the descent by a hop": {"energy_over_the_terrace_site_eV": 1.111, "nearest_neighbours_A": "1 Nb at 2.70, 1 Nb at 2.72", "distance_beyond_the_edge's_row_A": 1.08, "height_over_the_edge's_row_A": 1.95, "most_displaced_atom_of_the_slab": "Nb, by 0.15 Å", "adatom's_Bader_charge_e": -0.5, "adatom's_Hirshfeld_moment_muB": 0.0, "change_in_the_work_function_eV": 0.32, "adatom's_rough_share_of_the_motion_along_the_path": 0.93, "atoms_around_the_adatom_A": "Sb 0.00 0.00 0.00; Nb 1.52 0.71 -2.12; Nb -1.54 0.70 -2.13; Nb 0.40 -1.20 -3.80; Nb 0.40 3.19 -2.47; Nb -0.52 1.44 -4.47; Nb -2.46 -1.23 -3.89"}, "saddle of the descent by exchange": {"energy_over_the_terrace_site_eV": 0.718, "nearest_neighbours_A": "1 Nb at 2.73, 1 Nb at 2.79, 1 Nb at 2.86, 1 Nb at 2.92", "distance_beyond_the_edge's_row_A": -0.73, "height_over_the_edge's_row_A": 1.42, "most_displaced_atom_of_the_slab": "Nb, by 1.40 Å, with its neighbours 1 Nb at 2.35, 1 Nb at 2.71 Å", "adatom's_Bader_charge_e": -0.76, "adatom's_Hirshfeld_moment_muB": 0.0, "change_in_the_work_function_eV": 0.03, "adatom's_rough_share_of_the_motion_along_the_path": 0.33, "atoms_around_the_adatom_A": "Sb 0.00 0.00 0.00; Nb -0.57 -2.39 -1.18; Nb 1.47 1.70 -1.64; Nb -1.59 1.68 -1.68; Nb 2.49 -0.96 -1.19; Nb 0.42 -0.29 -3.39; Nb -3.34 -0.96 -1.28"}, "site at the step's foot": {"energy_over_the_terrace_site_eV": -0.929, "nearest_neighbours_A": "1 Nb at 2.80, 1 Nb at 2.85, 1 Nb at 2.89, 1 Nb at 3.06, 1 Nb at 3.19, 1 Nb at 3.32", "distance_beyond_the_edge's_row_A": 2.71, "height_over_the_edge's_row_A": 0.14, "most_displaced_atom_of_the_slab": "Nb, by 0.19 Å", "adatom's_Bader_charge_e": -0.73, "adatom's_Hirshfeld_moment_muB": 0.0, "change_in_the_work_function_eV": 0.07, "atoms_around_the_adatom_A": "Sb 0.00 0.00 0.00; Nb 1.07 0.76 -2.48; Nb -0.84 -1.95 -1.90; Nb -0.93 2.67 -0.57; Nb -1.85 0.75 -2.32; Nb 1.93 2.45 -0.65; Nb 1.99 -1.88 -1.88"}, "saddle along the step's foot": {"energy_over_the_terrace_site_eV": -0.347, "nearest_neighbours_A": "1 Nb at 2.79, 1 Nb at 2.85, 1 Nb at 2.88", "distance_beyond_the_edge's_row_A": 2.82, "height_over_the_edge's_row_A": 0.23, "most_displaced_atom_of_the_slab": "Nb, by 0.15 Å", "adatom's_Bader_charge_e": -0.65, "adatom's_Hirshfeld_moment_muB": 0.0, "change_in_the_work_function_eV": 0.08, "adatom's_rough_share_of_the_motion_along_the_path": 0.94, "atoms_around_the_adatom_A": "Sb 0.00 0.00 0.00; Nb -0.28 0.88 -2.63; Nb 0.73 -1.87 -2.01; Nb 0.65 2.72 -0.70; Nb -2.05 -1.79 -1.96; Nb -2.10 2.62 -0.75; Nb 2.57 0.82 -2.44; Nb -3.09 0.82 -2.50"}}, "clean_surface": {"work_function_eV": {"PBEsol": 4.31, "r²SCAN+rVV10": 4.35, "RPBE": 4.05}, "largest_Hirshfeld_moment_of_an_atom_muB": {"PBEsol": 0.0, "r²SCAN+rVV10": 0.54, "RPBE": 0.13}}, "free_atom": {"moment_muB": {"PBEsol": 3.0, "r²SCAN+rVV10": 3.0, "RPBE": 3.0}}, "notes_on_the_results": {"doubts": ["For the terrace site and saddle on the terrace, the program warned in r²SCAN+rVV10 that it couldn't confirm the electronic state as the lowest.", "The clean slab is magnetic in r²SCAN+rVV10 (up to 0.54 μB on an atom) and RPBE (up to 0.13 μB on an atom), but not in PBEsol. That magnetism may be an error of the functional, which its values then carry."]}, "run_times": ["r²SCAN+rVV10 relaxation of a bulk metal in the DFT code (1 atoms): 10 s on 8 vCPUs (AMD EPYC).", "r²SCAN+rVV10 relaxation of a clean slab (80 atoms): 3,319 s on 16 vCPUs (AMD EPYC).", "PBEsol relaxation of a bulk metal in the DFT code (1 atoms): 8 s on 8 vCPUs (AMD EPYC).", "PBEsol relaxation of a clean slab, 2 runs (80 atoms): 284 to 636 s each on 16 vCPUs (AMD EPYC).", "search for sites and paths on the learned potential PET-MAD-S v1.6.0 (81 atoms): 229 s on 8 vCPUs (Intel Xeon).", "PBEsol single points that steer the search in the DFT code, 4 runs (81 atoms): 11 to 22 s each on one H100.", "search for sites and paths on the learned potential PET-MAD-S v1.6.0, corrected to the DFT points so far, 4 runs (81 atoms): 161 to 518 s each on 8 vCPUs (AMD EPYC, Intel Xeon).", "PBEsol points that settle a minimum, and its search for lower states, in the DFT code, 3 runs (81 atoms): 47 to 52 s each on one H100.", "PBEsol points that settle a saddle, and its search for lower states, in the DFT code, 6 runs (81 atoms): 48 to 68 s each on one H100.", "PBEsol single point of a clean slab, with the search for lower states, in the DFT code (80 atoms): 527 s on 16 vCPUs (AMD EPYC).", "PBEsol states of a free atom in the DFT code (1 atoms): 12 s on 8 vCPUs (AMD EPYC).", "PBEsol single points for the adatom's vibrations in the DFT code, 6 runs (81 atoms): 22 to 35 s each on one H100.", "r²SCAN+rVV10 single point of a clean slab, with the search for lower states, in the DFT code (80 atoms): 2,177 s on 16 vCPUs (AMD EPYC).", "r²SCAN+rVV10 states of a free atom in the DFT code (1 atoms): 40 s on 8 vCPUs (AMD EPYC).", "r²SCAN+rVV10 points that settle a minimum, and its search for lower states, in the DFT code, 3 runs (81 atoms): 70 to 116 s each on one H100.", "r²SCAN+rVV10 points that settle a saddle, and its search for lower states, in the DFT code, 4 runs (81 atoms): 99 to 146 s each on one H100.", "RPBE relaxation of a bulk metal in the DFT code (1 atoms): 8 s on 8 vCPUs (AMD EPYC).", "RPBE relaxation of a clean slab, 2 runs (80 atoms): 337 to 969 s each on 16 vCPUs (AMD EPYC).", "RPBE single point of a clean slab, with the search for lower states, in the DFT code (80 atoms): 1,396 s on 16 vCPUs (AMD EPYC).", "RPBE states of a free atom in the DFT code (1 atoms): 14 s on 8 vCPUs (AMD EPYC).", "RPBE points that settle a minimum, and its search for lower states, in the DFT code, 3 runs (81 atoms): 51 to 66 s each on one H100.", "RPBE points that settle a saddle, and its search for lower states, in the DFT code, 4 runs (81 atoms): 60 to 82 s each on one H100."]}